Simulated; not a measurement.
{"formula": "Mg2Ni2Ge3", "space_group": "C2/m", "property": "relaxed structure and formation energy", "method": {"name": "r²SCAN", "program": "dft", "known_error": "On alloys and other crystals with few anions or none in our tests, it missed measured formation enthalpies by 0.05 eV per atom and volumes by 1.5% on average. Its competing phases and elements may have used any of our builds. Put on one zero, their energies agreed within 0.13 meV per atom in nine of ten, but about one magnetic run in fifty ended in another state."}, "notes": ["A learned potential took the relaxation's first steps, and DFT finished it. No distortion of lower symmetry was looked for, except any that an order of spins or orbitals brings, so the crystal may be unstable against one.", "The hull is built from a list of measured and predicted phases of these elements, in the same method. Most of those were relaxed by a learned potential and then loosely by DFT, which in a few left the potential's cell as it was.", "In our tests the cohesive energies of 22 transition metals missed by 0.4 eV per atom on average, and a compound carries its elements' errors in proportion.", "The states at the Fermi level are averaged over about 0.1 eV.", "A label such as Ge1 counts that element's sites, in the structure's order.", "The formation energy is relative to hcp Mg, ferromagnetic fcc Ni and diamond Ge.", "Our list of phases has no other structure of this formula, so none was compared."], "structure": {"cell": {"a": 9.495, "b": 3.842, "c": 6.581, "beta": 116.35}, "sites": [["Mg", "4i", 0.3438, 0, 0.1977], ["Ni", "4i", 0.3715, 0, 0.7853], ["Ge", "2a", 0, 0, 0], ["Ge", "4i", 0.1238, 0, 0.4578]], "relaxed_in": "r²SCAN", "before_relaxation": {"source": "a calculated one from the Alexandria database", "space_group": "C2/m", "cell": {"a": 9.545, "b": 3.887, "c": 6.725, "beta": 116.58}, "sites": [["Mg", "4i", 0.3445, 0, 0.1975], ["Ni", "4i", 0.3701, 0, 0.7901], ["Ge", "2a", 0, 0, 0], ["Ge", "4i", 0.1239, 0, 0.4571]]}}, "values": {"formation_energy_eV_per_atom": -0.218, "energy_above_hull_meV_per_atom": 93, "cohesive_energy_eV_per_atom": 3.7, "band_gap_eV": 0.0, "states_at_fermi_level_per_eV_per_atom": 0.34, "unenhanced_sommerfeld_coefficient_mJ_per_K2_per_mol_of_atoms": 0.79, "density_g_per_cm3": 5.93, "volume_Å3_per_atom": 15.37, "magnetic_order": "none", "dimensions_of_bonding": 3, "is_polar": false, "nearest_neighbours_Å": {"Ni–Ge": 2.38, "Mg–Ni": 2.65}, "neighbours": {"Mg": "4 Ni (1 at 2.65 and 3 at 2.84 Å), 8 Ge at 2.88 to 3.24 Å and 2 Mg at 3.09 Å", "Ni": "5 Ge (3 at 2.38 and 2 at 2.51 Å), 4 Mg (1 at 2.65 and 3 at 2.84 Å) and 1 Ni at 2.80 Å", "Ge1": "4 Ni at 2.38 Å, 2 Ge at 2.70 Å and 6 Mg (2 at 2.93 and 4 at 3.05 Å)", "Ge2": "3 Ni (1 at 2.38 and 2 at 2.51 Å), 4 Ge (1 at 2.65, 1 at 2.70 and 2 at 2.93 Å) and 5 Mg (2 at 2.88, 2 at 3.11 and 1 at 3.24 Å)"}, "lowest_mixture_of_other_formulas": [{"formula": "MgNiGe", "space_group": "Pnma", "share_of_atoms": 0.857, "formation_energy_eV_per_atom": -0.363, "structure_is_from": "the Materials Project"}, {"formula": "Ge", "share_of_atoms": 0.143}], "energy_above_that_mixture_meV_per_atom": 93}, "notes_on_the_results": {"notes": ["No lower state came from starting with parallel or opposed spins."]}, "run_times": {"relaxation_and_ground_state": ["The learned potential PET-OMat, first guess at the structure, which DFT may not use (7 atoms): 8 s on 4 vCPUs (AMD EPYC).", "r²SCAN single point, 8 runs (7 atoms): from 9 s (100 k-points, spin-polarised) to 23 s (288 k-points, spin-polarised, light settings) on 4 vCPUs (AMD EPYC), summing to 1.7 min.", "r²SCAN single point, 5 runs: from 9 s (7 atoms, 882 k-points) to 15 s (14 atoms, 180 k-points, spin-polarised, light settings) on 16 vCPUs (AMD EPYC), summing to 52 s.", "r²SCAN relaxation, 2 runs (7 atoms): 11 s (360 k-points, 6 steps) and 14 s (882 k-points, 4 steps) on 16 vCPUs (AMD EPYC).", "r²SCAN single point with band energies (7 atoms, 400 k-points, bands at 514 k-points): 11 s on 16 vCPUs (AMD EPYC).", "Together these used 31 vCPU-minutes."]}}